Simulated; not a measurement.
{"formula": "Bi2O3", "space_group": "P-42_1c", "property": "point defect", "of": {"defect": "interstitial H"}, "method": {"name": "r²SCAN supercell at one k-point, searched from several starting structures in PBEsol, corrected for its size, and set against HSE06's band edges", "program": "VASP 6.6.1, with our DFT code for the band edges and the permittivity, and pydefect 0.10.1 for the correction", "known_error": "Hydrogen's levels were 0.07 eV from measured ones on average in eight semiconductors; formation energies were 0.5 eV off for Schottky and Frenkel pairs, nearly all in halides, and a like calculation of neutral oxygen vacancies was 0.8 eV off."}, "notes": ["Charges from +1 to −1 were calculated, in a supercell of 60 atoms whose images lie 9.7 Å apart. There, at one mean-value k-point, away from Γ, VASP relaxed 13 defect structures with PBEsol, and then, with r²SCAN, the best at each charge that the defect held. A relaxation stops, often at its first step in the second functional, once it is predicted to gain under 4 meV more in the first or 8 meV in the second, and that gain is counted. One that runs out of steps may have up to 50 meV left. The size correction (after Kumagai and Oba) uses a static permittivity of 19 to 42 by axis.", "Only its likeliest places were calculated, so a lower one may have been missed. Only the nearest neighbours are listed, so longer bonds may be left out. In such a compound of Bi, HSE06's gap may be too wide as well as too narrow, and the levels' depths err with it. The edges' error also passes into the formation energies of charged states, and of those with a shallow or localised carrier.", "The remaining notes are on the crystal's structure and ground state.", "A real form can lie above another if it is made at high pressure or temperature. DFT can also misrank two forms, as r²SCAN puts rutile above anatase, and hcp Co above bcc.", "With spin–orbit coupling a gap in r²SCAN is usually too narrow, so it needn't be nearer the real one than the gap without."], "values": {"host_band_gap_eV": 2.68, "stable_charges": [1, 0], "transition_levels": [{"charges": "+1/0", "above_valence_band_eV": 2.67, "below_conduction_band_eV": 0.0, "kind": "shallow donor"}], "formation_energy_with_fermi_level_at_valence_band_top_eV": {"+1": -1.79, "0": 0.88, "-1": 4.02}, "formation_energy_with_fermi_level_in_mid_gap_eV": -0.46, "growth_for_these_energies": {"favours_the_defect": "most", "chemical_potentials_from_elements_at_0_K_eV": {"H": -0.71}, "in_equilibrium_with": ["H₂ gas at 1000 K and 1 bar"]}}, "structure": {"cell": {"a": 7.851, "c": 5.637}, "sites": [["Bi", "8e", 0.0271, 0.2586, 0.243], ["O", "4d", 0, 0.5, 0.4018], ["O", "8e", 0.1794, 0.2111, 0.5467]], "relaxed_in": "r²SCAN", "starting_structure": "a measured one from the Crystallography Open Database"}, "ground_state": {"method": "r²SCAN", "program": "our DFT code", "energy_above_hull_meV_per_atom": 8, "magnetic_order": "none"}, "notes_on_the_results": {"notes": ["Aligned by the mean electrostatic potential, HSE06's valence-band top lies 0.48 eV below r²SCAN's, and its conduction-band bottom 0.14 eV above r²SCAN's, whose gap is 2.05 eV with the supercell's settings. These values leave out spin–orbit coupling, which narrows the ground state's gap by 0.17 eV. Unless it is said below, a deep level stays put while those edges move, so its depth changes by that edge's shift.", "The level (+1/0) is shallow: no deeper state of its electron was found by a search that began in PBEsol, and a hydrogen-like model with a calculated band mass of 0.35 free-electron masses binds it by under 0.01 eV. No negative state was found to be stable in the gap (though the crossing (+1/−1) lies only 0.23 eV inside the conduction band).", "At a charge of +1, it has 1 O at 0.98 Å.", "At a charge of −1 it or the atoms near it can rearrange, but the best such structure that was found misses being stable by 0.47 eV where it comes nearest: it has 4 Bi at 2.41 to 2.49 Å.", "H₂ is taken as no richer than at 1000 K and 1 bar, and all else is at 0 K. Steam and hydrogen's other gaseous compounds are counted only as solids at 0 K, so in a crystal that hydrogen reduces easily the true formation energy is higher. With the Fermi level less than 1.79 eV above the valence-band top its energy is below zero, so it would form until it had pushed the Fermi level back.", "The remaining notes are on the crystal's structure and ground state.", "The crystal lies 8 meV per atom above another structure of this formula, a measured one (COD 1526458) in space group P2_1/c.", "Without spin–orbit coupling, a wide gap in r²SCAN of an oxide of Bi is typically within about 10% of the measured edge of absorption."]}, "run_times": {"this_property": ["Our DFT code, r²SCAN single point (20 atoms, 24 k-points): 14 s on 4 vCPUs (AMD EPYC).", "Our DFT code, HSE06 single point (20 atoms, 36 k-points): 66 s on 16 vCPUs (AMD EPYC).", "Our DFT code, r²SCAN single point with band energies (20 atoms, 54 k-points, bands at 4 k-points): 16 s on 4 vCPUs (AMD EPYC).", "Our DFT code, r²SCAN DFPT Γ-point phonons, permittivity and Born charges with their ground state (20 atoms, 48 k-points, further k-points of its own for the field's response): 80 s on 16 vCPUs (AMD EPYC).", "pydefect, finite-size charge corrections, 13 runs: 2 to 3 s each on 4 vCPUs, summing to 27 s.", "Its runs, timed or not, include those on the perfect crystal, and any on an element, but not those behind its hull of competing phases."]}}